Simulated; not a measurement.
{"material": "BaZrO₃/BaZr₀.₇₅Sn₀.₂₅O₃ on BaZr₀.₇₅Sn₀.₂₅O₃(001)", "family": "junctions of perovskite oxides", "design": {"substrate": "BaZr0.75Sn0.25O3", "face": "001", "first": "BaZrO3", "second": "BaZr0.75Sn0.25O3"}, "junction": "BaZrO₃/BaZr₀.₇₅Sn₀.₂₅O₃ on BaZr₀.₇₅Sn₀.₂₅O₃(001)", "structure": "perovskite", "substrate": "BaZr₀.₇₅Sn₀.₂₅O₃", "face": "(001)", "method": {"program": "dft", "version": "0.2.0 for most permittivities and relaxations of superlattices", "settings": "PAW at 520 eV. Each layer is relaxed in r²SCAN as a strained bulk crystal. Its band edges are those of a dielectric-dependent hybrid, which is PBE0 with its share of exact exchange set once to the inverse of the layer's electronic permittivity in r²SCAN. r²SCAN adds the shifts from a finer k-mesh and from spin–orbit coupling. The potentials at the atoms of an r²SCAN superlattice line up the two layers, whose middles are held while the interfaces relax, and the barriers are the mean of its two interfaces'."}, "check_against_measurements": {"summary": "The barrier for holes was compared with five measured junctions (Schafranek et al., 2011; Treske et al., 2015; Baniecki et al., 2017; Kim et al., 2019; Hoffmann et al., 2026), which are too few for a verdict. Two of the five are photoemission values that their authors think 0.3 and 0.4 eV too small, and two more junctions were left out since laboratories disagree. Its mean error was 0.58 eV in a value, more than the measured values' mean size of 0.34 eV, and 0.43 eV in a change between two junctions, which beats predicting no change (0.73 eV) only through one of the five. Two barriers calculated as 1.1 eV were measured as 0.16 and 0.30 eV, and one calculated as −0.54 eV as 0.15 eV. HSE06, which hadn't been chosen beforehand, did better on the same five, with 0.37 eV in a value and 0.16 eV in a change. The barrier for electrons did worse than predicting no change, with a mean error of 1.2 eV on six junctions, whose values were derived from valence offsets and gaps, or from tunnelling fits that their authors call underestimates (Kim et al., 2017 and 2019; Cho et al., 2021). Alloys and the gaps are unchecked.", "properties": {"barrier for holes": {"bar": "missed, with too few cases, an error in a change of 0.43 eV, against a bar of 0.35 and 0.73 for predicting no change, and an error in a value of 0.58 eV, against a bar of 0.17", "least_change_taken_as_resolved": "0.75 eV"}}, "failed": {"barrier for electrons": "an error in a change of 0.83 eV, against a bar of 0.13 and 0.27 for predicting no change"}}, "warnings": "An alloy is one small ordered cell, the interfaces are undoped, and the atoms don't vibrate. Whether a layer could be grown, or would relax its strain, separate or take another structure, is untested. Each bulk layer keeps a centre of inversion, so a ferroelectric is calculated unpolarised. The superlattice's free planes can polarise. In five junctions with a titanate, barring their moves in the plane changed the r²SCAN line-up by up to 0.05 eV. Relaxed in the DFT code's r²SCAN, eleven alloys' lattice constants lay from 0.1% below to 0.8% above the interpolated ones, so an alloy's strains can be out by that much. Two B cations in equal amounts are in rock-salt order, whose gap may be far from a random alloy's. The layers share an AO plane at one interface and a BO₂ plane at the other, and the barriers are the mean of the two. Those planes leave no charge even where the cations' valences differ, so any electron gas is left out.", "definitions": "The barrier for electrons is the second layer's conduction edge less the first's, and that for holes is the first's valence edge less the second's. Of the four methods, the last is the result, and the only one that the check against measurements speaks of. The substrate only sets the lattice in the plane. Strain is positive under tension, against a lattice that in an alloy is interpolated linearly between calculated ones.", "barriers_from_the_first_layer_into_the_second_eV": {"r²SCAN": {"electrons": 0.169, "holes": -0.032}, "HSE06": {"electrons": 0.175, "holes": -0.019}, "dielectric-dependent hybrid": {"electrons": 0.192, "holes": 0.01}, "that hybrid with spin–orbit coupling": {"electrons": 0.216, "holes": 0.014}}, "calculated_alignment": "between straddling and staggered, as one barrier is under 0.1 eV", "layers": [{"material": "BaZrO₃", "is_an_ordered_model_of_an_alloy": false, "strains_along_the_cell_vectors_in_the_plane_percent": [-0.44, -0.44], "principal_strains_in_the_plane_percent": [-0.44, -0.44], "strain_along_the_growth_percent": 0.27, "mean_bonds_A": {"Zr–O": 2.1}, "mean_B_O_B_angles_degrees": {"in the plane": 173.7, "across the plane": 179.8}, "electronic_permittivity_r2scan": 4.49, "share_of_exact_exchange": 0.223, "orbitals_of_the_edges_r2scan": {"valence": {"O 2p": 0.998}, "conduction": {"Zr 4d": 0.997}}, "gap_eV": {"r²SCAN": 3.77, "HSE06": 4.732, "dielectric-dependent hybrid": 5.236, "that hybrid with spin–orbit coupling": 5.204}, "structure_before_relaxing_A": {"symbols": ["O", "O", "O", "O", "O", "O", "O", "O", "O", "O", "O", "O", "Zr", "Zr", "Zr", "Zr", "Ba", "Ba", "Ba", "Ba"], "cell": [[5.921, 0.0, 0.0], [0.0, 5.921, 0.0], [0.0, 0.0, 8.432138]], "positions": [[1.332225, 1.628275, -0.210812], [4.292725, 1.332225, 0.210812], [1.628275, 4.588775, -0.210812], [4.588775, 4.292725, 0.210812], [0.296038, 0.0, 2.108035], [2.664462, 2.9605, 2.108035], [1.628275, 1.332225, 4.426881], [4.588775, 1.628275, 4.005257], [1.332225, 4.292725, 4.426881], [4.292725, 4.588775, 4.005257], [-0.296038, 0.0, 6.324104], [3.256538, 2.9605, 6.324104], [0.0, 0.0, 0.0], [2.9605, 2.9605, 0.0], [0.0, 0.0, 4.216069], [2.9605, 2.9605, 4.216069], [2.9605, 0.0, 2.108035], [0.0, 2.9605, 2.108035], [2.9605, 0.0, 6.324104], [0.0, 2.9605, 6.324104]]}, "structure_after_relaxing_A": {"symbols": ["O", "O", "O", "O", "O", "O", "O", "O", "O", "O", "O", "O", "Zr", "Zr", "Zr", "Zr", "Ba", "Ba", "Ba", "Ba"], "cell": [[5.921, 0.0, 0.0], [0.0, 5.921, 0.0], [0.0, 0.000235, 8.433121]], "positions": [[1.398346, 1.562389, 8.435538], [4.358846, 1.398347, -0.002417], [1.562154, 4.522889, 8.435538], [4.522654, 4.358847, -0.002417], [-0.003251, 5.9e-05, 2.10828], [2.963751, 2.960559, 2.10828], [1.562154, 1.398464, 4.214144], [4.522654, 1.562271, 4.218978], [1.398346, 4.358964, 4.214144], [4.358846, 4.522771, 4.218978], [5.924251, 0.000176, 6.324841], [2.957249, 2.960676, 6.324841], [-0.0, -0.0, 0.0], [2.9605, 2.9605, -0.0], [0.0, 0.000118, 4.216561], [2.9605, 2.960618, 4.216561], [2.960586, 5.9e-05, 2.10828], [-8.6e-05, 2.960559, 2.10828], [2.960414, 0.000176, 6.324841], [8.6e-05, 2.960676, 6.324841]]}}, {"material": "BaZr₀.₇₅Sn₀.₂₅O₃", "is_an_ordered_model_of_an_alloy": true, "strains_along_the_cell_vectors_in_the_plane_percent": [0.0, 0.0], "principal_strains_in_the_plane_percent": [0.0, 0.0], "strain_along_the_growth_percent": -0.03, "mean_bonds_A": {"Zr–O": 2.098, "Sn–O": 2.079}, "mean_B_O_B_angles_degrees": {"in the plane": 179.9, "across the plane": 180.0}, "electronic_permittivity_r2scan": 4.38, "share_of_exact_exchange": 0.228, "orbitals_of_the_edges_r2scan": {"valence": {"O 2p": 1.0}, "conduction": {"Zr 4d": 0.997}}, "gap_eV": {"r²SCAN": 3.907, "HSE06": 4.887, "dielectric-dependent hybrid": 5.438, "that hybrid with spin–orbit coupling": 5.434}, "structure_before_relaxing_A": {"symbols": ["O", "O", "O", "O", "O", "O", "O", "O", "O", "O", "O", "O", "Zr", "Zr", "Zr", "Sn", "Ba", "Ba", "Ba", "Ba"], "cell": [[5.921, 0.0, 0.0], [0.0, 5.921, 0.0], [0.0, 0.0, 8.373]], "positions": [[1.332225, 1.628275, -0.209339], [4.292725, 1.332225, 0.209339], [1.628275, 4.588775, -0.209339], [4.588775, 4.292725, 0.209339], [0.29603, 0.0, 2.09325], [2.66447, 2.9605, 2.09325], [1.332225, 1.628275, 4.395839], [4.292725, 1.332225, 3.977161], [1.628275, 4.588775, 4.395839], [4.588775, 4.292725, 3.977161], [-0.29603, 0.0, 6.27975], [3.25653, 2.9605, 6.27975], [0.0, 0.0, 0.0], [2.9605, 2.9605, 0.0], [0.0, 0.0, 4.1865], [2.9605, 2.9605, 4.1865], [2.9605, 0.0, 2.09325], [0.0, 2.9605, 2.09325], [2.9605, 0.0, 6.27975], [0.0, 2.9605, 6.27975]]}, "structure_after_relaxing_A": {"symbols": ["O", "O", "O", "O", "O", "O", "O", "O", "O", "O", "O", "O", "Zr", "Zr", "Zr", "Sn", "Ba", "Ba", "Ba", "Ba"], "cell": [[5.921, 0.0, 0.0], [0.0, 5.921, 0.0], [0.000118, 0.0004, 8.370166]], "positions": [[1.478322, 1.484055, 8.370965], [4.437339, 1.47819, -0.000598], [1.483779, 4.44321, 8.370764], [4.442795, 4.437344, -0.000799], [-0.000263, 0.000588, 2.097313], [2.960697, 2.960925, 2.109063], [1.489731, 1.488256, 4.184298], [4.432996, 1.489864, 4.185621], [1.488121, 4.431536, 4.184545], [4.431386, 4.433144, 4.185868], [5.921381, -0.000188, 6.272853], [2.960421, 2.960475, 6.261103], [0.0, -0.0, 0.0], [2.9605, 2.9605, 0.0], [5.9e-05, 0.0002, 4.185083], [2.960559, 2.9607, 4.185083], [2.960913, 0.000295, 2.103868], [-0.000349, 2.961078, 2.103882], [2.960204, 0.000104, 6.266298], [0.000466, 2.960321, 6.266284]]}}], "superlattice": {"thicknesses_A": {"BaZr₀.₇₅Sn₀.₂₅O₃": 23.0, "BaZrO₃": 27.4}, "atoms_held": [1, 3, 6, 8, 11, 14, 17, 20, 23, 26, 29, 31, 34, 36, 39, 42, 45, 48, 51, 53, 56, 59, 63, 66, 70, 73, 76, 79, 82, 85, 89, 92, 95, 98, 102, 105, 108, 111, 115, 118], "structure_before_relaxing_A": {"symbols": ["O", "O", "O", "O", "O", "O", "O", "O", "O", "O", "O", "O", "O", "O", "O", "O", "O", "O", "O", "O", "O", "O", "O", "O", "O", "O", "O", "O", "O", "O", "O", "O", "O", "Zr", "Zr", "Zr", "Zr", "Zr", "Zr", "Zr", "Zr", "Sn", "Sn", "Sn", "Ba", "Ba", "Ba", "Ba", "Ba", "Ba", "Ba", "Ba", "Ba", "Ba", "Ba", "O", "O", "O", "O", "O", "O", "O", "O", "O", "O", "O", "O", "O", "O", "O", "O", "O", "O", "O", "O", "O", "O", "O", "O", "O", "O", "O", "O", "O", "O", "O", "O", "O", "O", "O", "O", "O", "O", "O", "Zr", "Zr", "Zr", "Zr", "Zr", "Zr", "Zr", "Zr", "Zr", "Zr", "Zr", "Zr", "Zr", "Ba", "Ba", "Ba", "Ba", "Ba", "Ba", "Ba", "Ba", "Ba", "Ba", "Ba", "Ba", "Ba"], "cell": [[5.921, 0.0, 0.0], [0.0, 5.921, 0.0], [0.000324, 0.001864, 50.4256]], "positions": [[1.478204, 1.483655, 0.000799], [1.478322, 1.484055, 8.370965], [1.47844, 1.484455, 16.741131], [4.437457, 1.47859, 8.369568], [4.437575, 1.47899, 16.739734], [1.483661, 4.44281, 0.000598], [1.483779, 4.44321, 8.370764], [1.483897, 4.44361, 16.74093], [4.442913, 4.437744, 8.369367], [4.443031, 4.438144, 16.739533], [5.920737, 0.000588, 2.097313], [5.920855, 0.000988, 10.467479], [5.920973, 0.001388, 18.837645], [2.960697, 2.960925, 2.109063], [2.960815, 2.961325, 10.479229], [2.960933, 2.961725, 18.849395], [1.489731, 1.488256, 4.184298], [1.489849, 1.488656, 12.554464], [1.489967, 1.489056, 20.92463], [4.432996, 1.489864, 4.185621], [4.433114, 1.490264, 12.555787], [4.433232, 1.490664, 20.925953], [1.488121, 4.431536, 4.184545], [1.488239, 4.431936, 12.554711], [1.488357, 4.432336, 20.924877], [4.431386, 4.433144, 4.185868], [4.431504, 4.433544, 12.556034], [4.431622, 4.433944, 20.9262], [0.000381, 5.920812, 6.272853], [0.000499, 5.921212, 14.643019], [2.960421, 2.960475, 6.261103], [2.960539, 2.960875, 14.631269], [2.960657, 2.961275, 23.001435], [0.0, 0.0, -0.0], [0.000118, 0.0004, 8.370166], [0.000236, 0.0008, 16.740332], [2.960618, 2.9609, 8.370166], [2.960736, 2.9613, 16.740332], [5.9e-05, 0.0002, 4.185083], [0.000177, 0.0006, 12.555249], [0.000295, 0.001, 20.925415], [2.960559, 2.9607, 4.185083], [2.960677, 2.9611, 12.555249], [2.960795, 2.9615, 20.925415], [2.960913, 0.000295, 2.103868], [2.961031, 0.000695, 10.474034], [2.961149, 0.001095, 18.8442], [5.920651, 2.961078, 2.103882], [5.920769, 2.961478, 10.474048], [5.920887, 2.961878, 18.844214], [2.960204, 5.921104, 6.266298], [2.960322, 5.921504, 14.636464], [0.000466, 2.960321, 6.266284], [0.000584, 2.960721, 14.63645], [0.000702, 2.961121, 23.006616], [1.398671, 1.563313, 25.128654], [1.398671, 1.563548, 33.561775], [1.398671, 1.563783, 41.994896], [4.35917, 1.399506, 25.12382], [4.35917, 1.399741, 33.556941], [4.35917, 1.399976, 41.990062], [4.35917, 1.400211, 50.423183], [1.562478, 4.523813, 25.128654], [1.562478, 4.524048, 33.561775], [1.562478, 4.524283, 41.994896], [4.522978, 4.360006, 25.12382], [4.522978, 4.360241, 33.556941], [4.522978, 4.360476, 41.990062], [4.522978, 4.360711, 50.423183], [5.918074, 0.001218, 27.234517], [5.918074, 0.001453, 35.667638], [5.918074, 0.001688, 44.100759], [2.964076, 2.961718, 27.234517], [2.964076, 2.961953, 35.667638], [2.964076, 2.962188, 44.100759], [1.562479, 1.399623, 29.340381], [1.562479, 1.399858, 37.773502], [1.562479, 1.400093, 46.206623], [4.522978, 1.56343, 29.345215], [4.522978, 1.563665, 37.778336], [4.522978, 1.5639, 46.211457], [1.398671, 4.360123, 29.340381], [1.398671, 4.360358, 37.773502], [1.398671, 4.360593, 46.206623], [4.35917, 4.52393, 29.345215], [4.35917, 4.524165, 37.778336], [4.35917, 4.5244, 46.211457], [0.003575, 0.0011, 23.017957], [0.003575, 0.001335, 31.451078], [0.003575, 0.00157, 39.884199], [0.003575, 0.001805, 48.31732], [2.957574, 2.961835, 31.451078], [2.957574, 2.96207, 39.884199], [2.957574, 2.962305, 48.31732], [0.000325, 0.001159, 25.126237], [0.000325, 0.001394, 33.559358], [0.000325, 0.001629, 41.992479], [2.960824, 2.961659, 25.126237], [2.960824, 2.961894, 33.559358], [2.960824, 2.962129, 41.992479], [2.9605, 2.9605, -0.0], [0.000325, 0.001277, 29.342798], [0.000325, 0.001512, 37.775919], [0.000325, 0.001747, 46.20904], [2.960824, 2.961777, 29.342798], [2.960825, 2.962012, 37.775919], [2.960824, 2.962247, 46.20904], [2.96091, 0.001218, 27.234517], [2.96091, 0.001453, 35.667638], [2.96091, 0.001688, 44.100759], [0.000238, 2.961718, 27.234517], [0.000238, 2.961953, 35.667638], [5.921238, 2.962188, 44.100759], [2.960738, 0.0011, 23.017957], [2.960739, 0.001335, 31.451078], [2.960738, 0.00157, 39.884199], [2.960738, 0.001805, 48.31732], [0.000411, 2.961835, 31.451078], [0.000411, 2.96207, 39.884199], [0.000411, 2.962305, 48.31732]]}, "structure_after_relaxing_A": {"symbols": ["O", "O", "O", "O", "O", "O", "O", "O", "O", "O", "O", "O", "O", "O", "O", "O", "O", "O", "O", "O", "O", "O", "O", "O", "O", "O", "O", "O", "O", "O", "O", "O", "O", "Zr", "Zr", "Zr", "Zr", "Zr", "Zr", "Zr", "Zr", "Sn", "Sn", "Sn", "Ba", "Ba", "Ba", "Ba", "Ba", "Ba", "Ba", "Ba", "Ba", "Ba", "Ba", "O", "O", "O", "O", "O", "O", "O", "O", "O", "O", "O", "O", "O", "O", "O", "O", "O", "O", "O", "O", "O", "O", "O", "O", "O", "O", "O", "O", "O", "O", "O", "O", "O", "O", "O", "O", "O", "O", "O", "Zr", "Zr", "Zr", "Zr", "Zr", "Zr", "Zr", "Zr", "Zr", "Zr", "Zr", "Zr", "Zr", "Ba", "Ba", "Ba", "Ba", "Ba", "Ba", "Ba", "Ba", "Ba", "Ba", "Ba", "Ba", "Ba"], "cell": [[5.921, 0.0, 0.0], [0.0, 5.921, 0.0], [0.000324, 0.001864, 50.4256]], "positions": [[1.431535, 1.527505, -0.004335], [1.478322, 1.484055, 8.370965], [1.479376, 1.483042, 16.74311], [4.437457, 1.47859, 8.369568], [4.438504, 1.479406, 16.74271], [1.530115, 4.487365, -0.005343], [1.483779, 4.44321, 8.370764], [1.482975, 4.442274, 16.743202], [4.442913, 4.437744, 8.369367], [4.442168, 4.438636, 16.742865], [5.918808, -0.006566, 2.090588], [5.920855, 0.000988, 10.467479], [5.92065, 0.000676, 18.843123], [2.962567, 2.957413, 2.114035], [2.960815, 2.961325, 10.479229], [2.961312, 2.960962, 18.852932], [1.49491, 1.48115, 4.183988], [1.489849, 1.488656, 12.554464], [1.497707, 1.479988, 20.929863], [4.438351, 1.493408, 4.185774], [4.433114, 1.490264, 12.555787], [4.441605, 1.497819, 20.931033], [1.481914, 4.425168, 4.184845], [1.488239, 4.431936, 12.554711], [1.479784, 4.424243, 20.929818], [4.426655, 4.437587, 4.186673], [4.431504, 4.433544, 12.556034], [4.42377, 4.442143, 20.930826], [0.000992, 5.921223, 6.271799], [0.000499, 5.921212, 14.643019], [2.959653, 2.960234, 6.26115], [2.960539, 2.960875, 14.631269], [2.95984, 2.961204, 23.00316], [-0.000235, 0.001778, -0.011183], [0.000118, 0.0004, 8.370166], [0.000112, 0.0003, 16.743337], [2.960618, 2.9609, 8.370166], [2.960907, 2.960866, 16.742433], [-0.000134, -0.000241, 4.18298], [0.000177, 0.0006, 12.555249], [0.000175, 0.000553, 20.933106], [2.960611, 2.96044, 4.186677], [2.960677, 2.9611, 12.555249], [2.960654, 2.961043, 20.929591], [2.960604, 0.004129, 2.104319], [2.961031, 0.000695, 10.474034], [2.960817, 0.00038, 18.848098], [5.920856, 2.964527, 2.104286], [5.920769, 2.961478, 10.474048], [5.921252, 2.960879, 18.848787], [2.960484, 5.921099, 6.265688], [2.960322, 5.921504, 14.636464], [9e-06, 2.960524, 6.265686], [0.000584, 2.960721, 14.63645], [-6.7e-05, 2.96117, 23.013134], [1.421923, 1.540476, 25.12575], [1.398671, 1.563548, 33.561775], [1.399106, 1.563372, 41.994415], [4.381823, 1.42279, 25.123245], [4.35917, 1.399741, 33.556941], [4.359629, 1.40047, 41.990646], [4.391652, 1.431095, 50.418411], [1.539715, 4.49987, 25.125431], [1.562478, 4.524048, 33.561775], [1.562114, 4.523782, 41.994377], [4.4996, 4.381992, 25.123588], [4.522978, 4.360241, 33.556941], [4.522453, 4.360863, 41.990533], [4.490027, 4.390597, 50.417317], [5.919386, 0.000938, 27.235148], [5.918074, 0.001453, 35.667638], [5.919141, 0.001333, 44.099118], [2.962462, 2.961589, 27.22413], [2.964076, 2.961953, 35.667638], [2.962992, 2.962129, 44.101492], [1.561508, 1.400822, 29.337671], [1.562479, 1.399858, 37.773502], [1.556864, 1.405613, 46.207756], [4.521396, 1.562207, 29.341303], [4.522978, 1.563665, 37.778336], [4.516035, 1.556912, 46.210742], [1.400076, 4.360832, 29.33792], [1.398671, 4.360358, 37.773502], [1.404671, 4.365586, 46.208072], [4.360139, 4.522143, 29.341251], [4.35917, 4.524165, 37.778336], [4.365537, 4.516948, 46.211041], [0.001328, 0.000541, 23.026943], [0.003187, 0.001282, 31.45038], [0.003575, 0.00157, 39.884199], [0.001713, -0.002992, 48.310909], [2.957884, 2.961717, 31.448383], [2.957574, 2.96207, 39.884199], [2.959418, 2.956877, 48.321888], [0.000114, 0.000783, 25.129346], [0.000325, 0.001394, 33.559358], [0.000411, 0.001538, 41.99167], [2.960724, 2.961284, 25.11541], [2.960824, 2.961894, 33.559358], [2.960728, 2.962062, 41.992827], [2.96027, 2.962668, 0.00354], [0.000368, 0.001036, 29.341982], [0.000325, 0.001512, 37.775919], [0.000274, 0.001762, 46.206518], [2.960654, 2.961533, 29.338352], [2.960825, 2.962012, 37.775919], [2.960811, 2.962297, 46.210696], [2.960614, 0.000843, 27.227872], [2.96091, 0.001453, 35.667638], [2.96084, 0.001591, 44.10084], [0.000348, 2.961361, 27.227832], [0.000238, 2.961953, 35.667638], [5.921299, 2.962091, 44.100826], [2.960606, 0.000681, 23.011302], [2.960829, 0.001154, 31.449191], [2.960738, 0.00157, 39.884199], [2.961174, 0.005608, 48.318633], [0.000241, 2.961664, 31.449198], [0.000411, 2.96207, 39.884199], [-0.000274, 2.965988, 48.318606]]}}, "run_times": ["r²SCAN relaxation of a strained layer in the DFT code, 4 runs (20 atoms): 43 to 176 s each on 16 vCPUs (AMD EPYC, Intel Xeon).", "r²SCAN bands and permittivity of a strained layer in the DFT code, 2 runs (20 atoms): 101 to 169 s each on 16 vCPUs (Intel Xeon).", "r²SCAN, HSE06, dielectric-dependent hybrid and spin–orbit levels of a strained layer in the DFT code, 2 runs (20 atoms): 188 to 252 s each on 16 vCPUs (AMD EPYC, Intel Xeon).", "r²SCAN relaxation of the superlattice (120 atoms): 314 s on 16 vCPUs (Intel Xeon)."]}